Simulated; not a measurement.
{"material": "amorphous Ga₂₃Sb₇Te₇₀", "nominal_atomic_percent": {"Ga": 23.0, "Sb": 7.0, "Te": 70.0}, "how_its_cells_were_made": "A learned potential (a NEP) cooled 6 melts of about 100 atoms (starting temperature 1200 K) at 0.7 K/ps, under 0.3 GPa, and another, PET-MAD, annealed them. VASP, in r²SCAN+rVV10 without spin, then relaxed each glass's atoms and volume at 0 K. The melts were cooled under a load, which was chosen to bring six trial glasses near their measured densities. So fast a quench leaves more disorder than a real glass has, and the composition may really crystallise or unmix.", "cell": "Number 4 of 6. One cell's values scatter about the glass's.", "atoms_in_the_cell": {"Ga": 23, "Sb": 7, "Te": 70}, "structure": {"method": "A learned potential's quench, last relaxed in r²SCAN+rVV10 by our DFT code.", "cubic_cell_side_angstrom": 15.229, "positions_angstrom": {"Ga": [[2.79, 11.24, 3.96], [6.83, 4.65, 15.21], [8.49, 11.8, 12.71], [1.76, 2.88, 5.49], [0.6, 8.44, 2.04], [9.96, 12.11, 1.32], [15.13, 6.75, 5.79], [14.35, 8.06, 9.88], [8.25, 7.23, 5.29], [4.99, 1.49, 1.01], [10.28, 13.18, 4.46], [12.86, 6.0, 2.72], [3.57, 3.35, 13.77], [12.97, 0.24, 2.42], [4.61, 4.64, 7.75], [5.65, 13.82, 10.55], [0.28, 8.16, 13.34], [0.02, 0.51, 12.07], [9.24, 6.71, 1.86], [13.55, 3.03, 5.24], [1.84, 14.0, 9.54], [7.42, 1.77, 8.5], [11.01, 9.78, 11.07]], "Sb": [[4.39, 11.62, 7.61], [13.07, 14.66, 6.7], [6.79, 1.57, 12.72], [5.91, 2.27, 4.62], [5.09, 9.12, 0.81], [5.35, 7.96, 12.4], [10.82, 3.31, 9.45]], "Te": [[5.76, 4.43, 12.79], [14.16, 13.75, 4.08], [15.08, 9.9, 0.02], [10.44, 0.47, 3.31], [11.68, 3.96, 1.53], [3.35, 3.58, 1.16], [10.73, 4.23, 13.54], [1.07, 11.08, 5.95], [4.16, 0.77, 13.74], [0.45, 13.5, 13.47], [12.76, 14.6, 15.18], [5.37, 1.22, 10.08], [3.12, 8.77, 2.9], [5.33, 5.55, 1.94], [1.28, 4.15, 12.75], [7.2, 7.85, 2.96], [1.05, 9.63, 11.14], [6.69, 13.64, 13.04], [11.41, 1.59, 5.84], [13.02, 0.22, 10.74], [8.76, 6.32, 14.56], [11.73, 8.75, 13.33], [9.3, 10.32, 14.73], [10.81, 13.05, 6.98], [4.89, 0.04, 3.19], [4.21, 6.48, 5.98], [14.43, 2.42, 2.78], [0.51, 6.6, 8.29], [6.71, 8.57, 6.93], [10.57, 8.51, 5.34], [10.01, 14.59, 0.44], [8.76, 8.29, 10.38], [9.39, 0.99, 9.99], [12.16, 11.87, 3.18], [11.33, 8.16, 2.46], [9.17, 9.48, 7.78], [15.1, 2.47, 7.21], [3.29, 12.71, 15.21], [8.6, 4.67, 5.86], [5.14, 11.77, 4.9], [10.32, 12.26, 11.02], [1.98, 5.44, 4.57], [7.21, 4.5, 8.39], [3.42, 12.53, 11.0], [2.39, 6.72, 13.89], [3.44, 9.64, 13.78], [2.54, 13.7, 7.0], [14.26, 11.68, 11.9], [6.83, 12.78, 8.48], [12.65, 2.96, 11.57], [15.01, 2.17, 14.12], [3.4, 5.02, 10.03], [9.33, 4.31, 2.94], [1.6, 12.77, 2.19], [1.79, 1.23, 10.36], [14.54, 13.01, 9.47], [14.74, 9.04, 4.48], [1.57, 1.08, 3.56], [7.48, 2.16, 0.53], [15.2, 5.95, 1.63], [9.36, 4.98, 11.19], [8.42, 11.78, 3.37], [6.8, 10.16, 11.14], [5.6, 11.87, 1.24], [3.67, 7.77, 10.09], [7.5, 0.59, 6.17], [12.54, 9.63, 8.97], [13.55, 6.82, 12.14], [3.96, 2.26, 6.76], [12.8, 5.53, 5.33]]}}, "density": {"method": "The volume that VASP's r²SCAN+rVV10 gave after the learned potential's quench.", "known_error": "It was about 4% under the measured density in 32 chalcogenide glasses and films.", "g_per_cm3": 5.35}, "thermal_conductivity": {"method": "Calculated by the harmonic theory of Allen and Feldman, in r²SCAN+rVV10 without spin, by our plane-wave PAW DFT code. That relaxed the cell's atoms again at its volume, to 0.003 eV/Å, and found its force constants by perturbation theory, at 420 eV and Γ. They were interpolated to 4×4×4 wavevectors, with the long-ranged forces of the Born charges. A mode's diffusivity sums its couplings to the others by the heat flux, and we gave that sum's delta function a Gaussian's standard deviation of 0.3 meV, which is four spacings of the lower half of the modes. The modes have Bose–Einstein statistics, and the structure is frozen at every temperature. Anharmonicity, the long free paths of sound waves, any electrons' heat and a film's interfaces are left out.", "known_error": "It usually reads low, and it failed its check on changes. For about 35 chalcogenide glasses and films at room temperature, it gave a median of about 0.75 of the measured value, and 0.6 to 1.15 for eight in ten. Most bulk selenides read about 0.7, as did Ge₂Sb₂Te₅, the best-measured film, while one laboratory's films and two Te-rich glasses mostly read high. It followed the changes among bulk Ge–Ga–Se glasses, but among like tellurides it did worse than assuming none. Other temperatures are unchecked, and many such glasses soften or crystallise below 600 K.", "cautions": ["Some of these results are doubtful; see the notes after them."], "at_300_k_w_per_m_k": 0.123, "along_x_y_and_z_at_300_k_w_per_m_k": [0.124, 0.117, 0.128], "by_temperature_w_per_m_k": {"100 K": 0.116, "150 K": 0.12, "200 K": 0.122, "250 K": 0.123, "300 K": 0.123, "400 K": 0.124, "500 K": 0.124, "600 K": 0.124}, "notes_on_the_results": {"cautions": ["In this cell, some interpolated modes away from Γ are imaginary, and are left out."]}}, "dielectric_response": {"method": "Perturbation theory in r²SCAN+rVV10 by our DFT code, on one shifted k-point, with the ions' part from the harmonic modes at Γ. One soft mode can dominate that part in a cell.", "known_error": "These weren't checked against measurements, and defect levels in a quenched cell's gap can inflate them. In 99 chalcogenide cells the electronic constant was a median 6% above that of a method in VASP, and the static one 9%. In this cell, the program warned that the k-points may be too few for this response.", "electronic_dielectric_constant": 13.3, "static_dielectric_constant": 23.7, "mean_born_charges_e": {"Ga": 2.31, "Sb": 2.35, "Te": -0.99}}, "run_times": ["r²SCAN+rVV10 relaxation, perturbation theory with a field and Allen–Feldman sums in our DFT code (100 atoms): 4,853 s on 16 vCPUs (AMD EPYC)."]}